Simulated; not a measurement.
{"material": "amorphous SiO₂/largely crystalline HfO₂ with an oxide layer of 75% Sc and 25% Zr", "family": "dipole layers between amorphous silica and largely crystalline hafnia", "design": {"dopant": "Sc", "codopant": "Zr", "share": 25}, "added_cations_1e14_per_cm2": {"Sc": 5.44, "Zr": 1.81}, "method": "Learned potentials made this structure. NEP89 quenched the two films, and PET-MAD relaxed them, and then, with every mass set to 25 u, melted the middle of the stack at 5000 K, held it at 3200 K for 4.5 ps, cooled it to 1400 K in 9 ps and then to 100 K, and relaxed it. r²SCAN at 500 eV (PAW, Γ point, dipole correction) then relaxed it for up to 12 steps, towards 0.12 eV/Å. Atoms tagged 0 stayed where the potentials put them, and those tagged 2 moved as one body. The undoped stacks' and crystalline oxides' values were calculated beforehand in the DFT code, with the same PAW files. A threshold shift is the vacuum step of a blank, which is the same stack with a layer of HfO₂, less this stack's.", "check_against_measurements": "This method missed its check: for six elements, differences between mean shifts were 0.32 V off, where 0.25 was allowed and predicting no change gives 0.44. That supports a large change's direction, and not its size. The other quantities are unchecked. Measured with Sc alone, in other stacks: −0.05 V for a whole film of its oxide, with fixed charge taken out (Adachi et al., ECS Transactions 11(4), 157, 2007). No measured shift was compared for Zr.", "limits": "There is no silicon channel, gate metal or fixed charge, and the layer was put at the interface by hand. The potentials have no explicit long-range electrostatics. PET-MAD's energies favour large dipoles more than r²SCAN's do, so it probably exaggerates differences between layers. The slab's free faces can set its gap. The melt's height is fixed by an assumed volume for each oxide, which the added thickness mostly repeats.", "note": "This is one small glass. Its step scatters from glass to glass by 0.6 to 1.2 V, depending on the layer, so only the mean of many is a prediction. A state's shares are as the DFT code divides it among the atoms, and another division would give other shares.", "zero_of_the_shifts": "The blank only adds HfO₂ to HfO₂, which should shift nothing, yet its vacuum step lies 0.26 ± 0.05 V from that of the stack with no layer, for an unknown cause. So the zero of these shifts is unsure by about that much, and those from the blank were mostly more negative than the measured ones. This layer's mean shift is negative from the blank and positive from the stack with no layer, so the calculation doesn't show which way it moves a threshold.", "threshold_shift_of_all_cells_V": {"mean": -0.124, "standard_error": 0.065, "cells": 127, "mean_from_the_stack_with_no_layer": 0.14}, "left_out_of_the_mean_because": "the gap was under 0.2 eV", "r2SCAN": {"vacuum_step_hafnia_less_silica_eV": -3.504, "slab_gap_eV": 0.05, "highest_filled_state_shares": {"Si": 0.05, "O": 0.95, "Hf": 0.0, "Sc": 0.0, "Zr": 0.0}, "lowest_empty_state_shares": {"Si": 0.0, "O": 0.39, "Hf": 0.61, "Sc": 0.0, "Zr": 0.0}, "threshold_shift_V": 2.112, "largest_force_left_eV_per_angstrom": 0.066, "dopants": {"Sc": {"effective_coordination_number": 5.15, "oxygen_bond_angstrom": 2.092, "share_of_its_oxygens_on_Si": 0.33, "share_of_its_oxygens_on_Hf": 0.67}, "Zr": {"effective_coordination_number": 5.11, "oxygen_bond_angstrom": 2.073, "share_of_its_oxygens_on_Si": 0.27, "share_of_its_oxygens_on_Hf": 0.82}}, "Si_O_Si_bridges": 41, "oxygens_on_one_Si": 14, "O_O_bonds": 0}, "structure_from_the_learned_potentials": {"cell_angstrom": [10.5, 10.5, 29.0], "elements": "Si O O O O O O O O O Si Si O Si O O O O O Si O O Si Si Si O O Si O O O O O Si Si Si Si O O O Si O Si O O Si O Si O O O O O O O Si Si O O Si O Si Si O O Si O O O O O Si Hf Hf O Hf Hf O O O Hf O Hf O O O O O O O O O O O Hf Hf O O O O O O O O O O O Hf O O O Hf O Hf Hf O Hf O O Hf O Hf Hf O O Hf O O Hf O O Hf Hf O Hf O O O Hf O Hf O O Hf Sc O O O O O O O Sc O O Sc Zr O O Sc O Zr O Sc Sc", "tags": "010010000000111110100001100110100011110101010110101010110010011000011110111212122212222222211122112221121221121212111212122211122111212111121221111111111111111111111", "positions_angstrom": [[1.001, 0.464, 6.393], [0.388, 9.775, 10.477], [0.733, 9.462, 5.767], [10.414, 1.648, 6.052], [4.143, 0.22, 13.14], [9.079, 9.995, 8.731], [3.467, 5.588, 7.606], [7.79, 6.24, 5.405], [2.524, 7.428, 5.78], [0.857, 7.606, 7.718], [3.625, 1.691, 6.857], [9.263, 5.832, 5.988], [4.72, 2.809, 13.055], [2.93, 9.524, 12.939], [8.645, 1.511, 14.882], [9.933, 3.869, 11.313], [8.169, 6.985, 14.238], [1.061, 4.887, 7.955], [2.753, 9.198, 14.545], [0.24, 6.236, 8.348], [2.949, 3.075, 7.344], [9.174, 3.035, 8.085], [0.988, 7.881, 6.116], [9.1, 5.812, 13.51], [4.349, 4.241, 13.763], [4.939, 6.402, 5.457], [7.831, 2.153, 6.027], [5.147, 1.413, 12.405], [10.369, 6.212, 9.945], [4.55, 7.909, 7.537], [8.868, 4.401, 14.191], [6.599, 3.22, 8.085], [0.977, 0.293, 7.999], [2.572, 4.368, 8.218], [9.586, 2.301, 10.963], [10.465, 0.18, 9.214], [9.292, 5.264, 10.699], [7.598, 9.125, 10.613], [10.41, 6.859, 5.396], [1.646, 10.382, 12.563], [3.802, 6.824, 6.572], [8.054, 2.362, 10.354], [9.294, 2.764, 6.461], [8.061, 4.85, 9.728], [5.089, 1.95, 6.189], [4.952, 8.224, 11.102], [2.833, 4.082, 9.754], [7.906, 3.385, 9.062], [5.054, 1.399, 10.796], [3.947, 0.714, 8.09], [5.933, 8.023, 12.422], [9.305, 6.053, 7.612], [10.496, 1.699, 9.788], [6.349, 5.993, 7.567], [3.098, 4.96, 13.037], [7.448, 0.556, 14.567], [7.565, 9.588, 9.061], [6.233, 4.165, 5.63], [9.81, 9.094, 12.777], [6.339, 5.727, 5.96], [6.504, 0.295, 8.835], [4.972, 0.422, 9.397], [0.126, 10.226, 12.016], [2.498, 0.951, 5.945], [7.126, 8.416, 8.042], [6.422, 2.822, 6.498], [9.533, 4.225, 5.736], [8.598, 6.121, 11.937], [5.478, 7.212, 9.901], [6.484, 0.922, 13.257], [4.628, 9.546, 10.178], [5.906, 7.376, 8.272], [2.198, 2.741, 16.073], [8.742, 3.132, 19.374], [9.837, 1.206, 12.16], [8.841, 7.077, 23.176], [3.393, 0.239, 18.448], [1.837, 8.331, 21.591], [3.443, 9.385, 19.965], [1.84, 0.356, 21.786], [3.59, 9.743, 22.075], [5.339, 8.331, 21.593], [7.059, 5.675, 17.947], [0.093, 5.927, 23.599], [3.59, 3.12, 23.546], [8.84, 5.604, 21.79], [0.09, 8.367, 23.548], [5.338, 3.08, 21.59], [7.086, 3.119, 23.546], [7.089, 8.369, 23.551], [3.591, 0.68, 23.6], [9.11, 1.365, 18.507], [4.048, 7.024, 18.747], [7.001, 7.093, 19.361], [3.59, 4.492, 22.075], [0.09, 9.742, 22.078], [8.683, 4.386, 17.804], [3.744, 3.914, 15.3], [0.09, 3.119, 23.544], [7.089, 0.68, 23.604], [1.84, 3.082, 21.59], [7.212, 9.637, 19.843], [3.48, 8.332, 11.998], [3.59, 5.929, 23.602], [3.562, 4.348, 20.047], [8.839, 8.331, 21.593], [5.342, 0.356, 21.786], [0.091, 0.211, 17.696], [0.688, 4.426, 16.139], [5.339, 5.606, 21.786], [5.807, 6.364, 16.52], [7.089, 9.742, 22.08], [8.697, 9.5, 17.634], [1.841, 7.076, 23.173], [1.74, 8.149, 16.053], [7.79, 9.477, 14.446], [4.636, 10.385, 15.217], [8.839, 0.355, 21.791], [1.354, 3.08, 14.256], [5.34, 1.827, 23.173], [2.627, 3.903, 17.718], [8.84, 1.827, 23.175], [5.339, 7.077, 23.176], [7.088, 5.93, 23.6], [5.244, 9.94, 18.051], [3.818, 5.714, 17.23], [5.148, 8.624, 15.375], [0.09, 0.68, 23.6], [1.841, 1.829, 23.173], [8.649, 6.987, 17.395], [0.104, 9.423, 19.692], [1.684, 7.98, 19.42], [7.088, 4.493, 22.075], [0.141, 3.879, 19.763], [0.091, 4.492, 22.074], [0.177, 9.52, 16.007], [7.116, 4.376, 19.931], [10.415, 6.894, 19.417], [8.809, 8.153, 19.307], [1.842, 5.607, 21.783], [2.024, 3.099, 19.484], [3.586, 8.37, 23.545], [8.839, 3.081, 21.591], [5.299, 3.304, 19.533], [10.401, 5.784, 17.451], [6.425, 0.664, 15.917], [6.781, 2.004, 19.03], [1.801, 6.724, 17.76], [0.191, 6.077, 13.319], [1.563, 1.252, 18.779], [3.376, 0.953, 16.442], [5.589, 5.235, 13.87], [8.006, 8.387, 12.351], [2.923, 6.5, 15.502], [5.353, 4.442, 17.931], [5.983, 7.01, 14.502], [7.135, 0.292, 18.117], [0.478, 1.737, 16.454], [3.903, 1.858, 19.433], [9.933, 2.953, 15.01], [1.962, 9.3, 17.8], [1.643, 5.226, 14.318], [0.166, 7.0, 15.741], [9.066, 8.341, 15.723], [5.324, 8.321, 19.5]]}, "structure_after_r2SCAN": {"cell_angstrom": [10.5, 10.5, 29.0], "elements": "Si O O O O O O O O O Si Si O Si O O O O O Si O O Si Si Si O O Si O O O O O Si Si Si Si O O O Si O Si O O Si O Si O O O O O O O Si Si O O Si O Si Si O O Si O O O O O Si Hf Hf O Hf Hf O O O Hf O Hf O O O O O O O O O O O Hf Hf O O O O O O O O O O O Hf O O O Hf O Hf Hf O Hf O O Hf O Hf Hf O O Hf O O Hf O O Hf Hf O Hf O O O Hf O Hf O O Hf Sc O O O O O O O Sc O O Sc Zr O O Sc O Zr O Sc Sc", "tags": "010010000000111110100001100110100011110101010110101010110010011000011110111212122212222222211122112221121221121212111212122211122111212111121221111111111111111111111", "positions_angstrom": [[1.001, 0.464, 6.393], [0.312, 9.753, 10.489], [0.733, 9.462, 5.767], [10.414, 1.648, 6.052], [4.189, 0.29, 12.884], [9.079, 9.995, 8.731], [3.467, 5.588, 7.606], [7.79, 6.24, 5.405], [2.524, 7.428, 5.78], [0.857, 7.606, 7.718], [3.625, 1.691, 6.857], [9.263, 5.832, 5.988], [4.732, 2.873, 12.903], [2.951, 9.635, 12.73], [8.737, 1.482, 14.728], [9.91, 3.884, 11.293], [8.162, 7.015, 14.102], [1.061, 4.887, 7.955], [2.835, 9.325, 14.331], [0.24, 6.236, 8.348], [2.949, 3.075, 7.344], [9.174, 3.035, 8.085], [0.988, 7.881, 6.116], [9.02, 5.787, 13.381], [4.427, 4.367, 13.463], [4.939, 6.402, 5.457], [7.831, 2.153, 6.027], [5.173, 1.515, 12.205], [10.354, 6.25, 9.944], [4.55, 7.909, 7.537], [8.757, 4.393, 14.084], [6.599, 3.22, 8.085], [0.977, 0.293, 7.999], [2.572, 4.368, 8.218], [9.59, 2.317, 10.927], [10.461, 0.17, 9.202], [9.279, 5.278, 10.645], [7.605, 9.174, 10.614], [10.41, 6.859, 5.396], [1.655, 10.504, 12.443], [3.802, 6.824, 6.572], [8.053, 2.36, 10.354], [9.294, 2.764, 6.461], [8.048, 4.854, 9.697], [5.089, 1.95, 6.189], [4.923, 8.257, 11.035], [2.814, 4.113, 9.738], [7.906, 3.385, 9.062], [5.067, 1.532, 10.622], [3.947, 0.714, 8.09], [5.901, 8.099, 12.364], [9.305, 6.053, 7.612], [10.509, 1.681, 9.794], [6.349, 5.993, 7.567], [3.209, 5.094, 12.7], [7.486, 0.632, 14.338], [7.565, 9.588, 9.061], [6.233, 4.165, 5.63], [9.849, 9.121, 12.841], [6.339, 5.727, 5.96], [6.504, 0.295, 8.835], [4.976, 0.461, 9.336], [0.109, 10.26, 12.011], [2.498, 0.951, 5.945], [7.126, 8.416, 8.042], [6.422, 2.822, 6.498], [9.533, 4.225, 5.736], [8.497, 6.134, 11.837], [5.482, 7.236, 9.891], [6.508, 1.04, 13.069], [4.646, 9.62, 10.185], [5.906, 7.376, 8.272], [2.273, 2.827, 15.688], [8.794, 3.217, 18.975], [9.83, 1.253, 12.172], [8.904, 7.153, 22.771], [3.453, 0.331, 18.088], [1.9, 8.407, 21.186], [3.505, 9.466, 19.593], [1.903, 0.432, 21.381], [3.652, 9.819, 21.67], [5.402, 8.407, 21.188], [7.123, 5.747, 17.583], [0.156, 6.003, 23.194], [3.652, 3.196, 23.141], [8.903, 5.68, 21.385], [0.153, 8.443, 23.143], [5.401, 3.156, 21.185], [7.148, 3.195, 23.141], [7.152, 8.445, 23.146], [3.654, 0.756, 23.195], [9.165, 1.465, 18.094], [4.078, 7.105, 18.395], [7.058, 7.169, 18.99], [3.653, 4.568, 21.67], [0.153, 9.818, 21.673], [8.752, 4.461, 17.429], [3.779, 4.106, 15.004], [0.153, 3.194, 23.139], [7.152, 0.756, 23.2], [1.903, 3.158, 21.185], [7.286, 9.707, 19.469], [3.431, 8.358, 11.873], [3.653, 6.005, 23.197], [3.624, 4.437, 19.648], [8.902, 8.407, 21.188], [5.404, 0.432, 21.381], [0.154, 0.304, 17.319], [0.75, 4.481, 15.726], [5.402, 5.682, 21.382], [5.828, 6.447, 16.232], [7.152, 9.818, 21.675], [8.759, 9.582, 17.259], [1.904, 7.152, 22.768], [1.817, 8.212, 15.732], [7.704, 9.531, 14.206], [4.717, 10.452, 14.943], [8.902, 0.431, 21.386], [1.472, 3.15, 13.864], [5.403, 1.903, 22.768], [2.654, 3.982, 17.351], [8.902, 1.903, 22.77], [5.402, 7.153, 22.771], [7.151, 6.006, 23.195], [5.305, 10.054, 17.729], [3.86, 5.764, 16.854], [5.143, 8.698, 15.247], [0.153, 0.755, 23.195], [1.904, 1.904, 22.768], [8.709, 7.062, 17.042], [0.168, 9.51, 19.314], [1.768, 8.049, 19.04], [7.151, 4.569, 21.67], [0.195, 3.965, 19.386], [0.154, 4.568, 21.669], [0.268, 9.606, 15.677], [7.167, 4.475, 19.531], [10.484, 6.985, 19.028], [8.868, 8.226, 18.91], [1.905, 5.682, 21.378], [2.075, 3.177, 19.094], [3.649, 8.446, 23.14], [8.902, 3.157, 21.186], [5.355, 3.371, 19.132], [10.463, 5.841, 17.05], [6.481, 0.773, 15.685], [6.863, 2.084, 18.711], [1.863, 6.772, 17.393], [0.106, 5.99, 13.087], [1.612, 1.334, 18.411], [3.468, 1.078, 16.112], [5.695, 5.313, 13.591], [8.028, 8.386, 12.269], [3.0, 6.602, 15.138], [5.41, 4.479, 17.529], [5.965, 7.109, 14.271], [7.219, 0.392, 17.755], [0.572, 1.814, 16.063], [3.942, 1.944, 19.085], [10.028, 2.945, 14.56], [2.047, 9.377, 17.45], [1.72, 5.297, 13.935], [0.235, 7.088, 15.393], [9.154, 8.455, 15.361], [5.378, 8.399, 19.089]]}, "run_times": ["melt and quench of 2 cells with the learned potential PET-MAD, 64 runs (165 atoms): 1,986 to 4,777 s each on 4 vCPUs (AMD EPYC, Intel Xeon).", "r²SCAN relaxation, 128 runs (165 atoms): 116 to 967 s each on 16 vCPUs (AMD EPYC, Intel Xeon).", "HSE06 single point, 4 runs (165 atoms): 430 to 681 s each on 16 vCPUs (AMD EPYC)."]}